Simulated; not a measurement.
{"formula": "ZnSiO3", "space_group": "C2/c", "property": "lattice thermal conductivity", "of": {"temperature_K": 300}, "method": {"name": "the phonons' Boltzmann equation with three-phonon, four-phonon and isotope scattering, and wave-like tunnelling between branches, on forces from r²SCAN", "program": "The DFT code, phono3py 4.13 and FourPhonon 1.3, with our own scripts for the force constants", "known_error": "In our test of r²SCAN near 300 K on 44 crystals that are bonded in three dimensions, it lay typically 13% above single crystals' measured values and 50% above polycrystals', and one in ten was off by a factor of 2."}, "notes": ["The conductivity is a mean over directions, for the perfect lattice as it is at 0 K, whether or not that survives to this temperature.", "The force constants were fitted to the forces in 70 randomly displaced supercells, with Born charges found by perturbation theory with r²SCAN.", "The strongest bonds set the cubic forces' share, which says little of a loosely held atom.", "The carriers' medians are weighted by the heat that each mode carries, and that of the free path needn't be the product of the other two. These medians follow whichever modes still carry the heat, so more scattering can raise them.", "The carriers' speed along a direction is only its part that way, and the figures that name no direction are of the mean.", "Branches are counted from the lowest at each wavevector.", "The phonons' mesh has 350 wavevectors, and a listed mode's share of the heat is that of all its equivalent wavevectors together. The modes nearest Γ also stand for the longer waves that the mesh misses, so their shares, and those of the lowest frequencies, depend on the mesh. The four-phonon rates are sampled at random, so the lifetime and share of a mode that is scattered mostly that way can be far off.", "Tunnelling between branches is in the conductivity, and is left out of the shares of the heat and of the medians.", "The grains' walls are taken to scatter every phonon. The values by axis within one grain have the bulk crystal's tunnelling.", "An element's sites are numbered in the order in which the structure lists them.", "Wavevectors q are in the reciprocal axes of the conventional cell.", "The remaining notes are on the crystal's structure and ground state.", "The measured crystal that matches it was made under high pressure, and may be only metastable at normal pressure.", "The gap in r²SCAN is typically 20 to 30% too narrow, by our tests."], "values": {"conductivity_W_per_m_K": 3.3, "conductivity_by_axis_W_per_m_K": {"a": 2.2, "b": 2.1, "c": 4.9}, "principal_conductivities_W_per_m_K": [2.1, 2.2, 5.5], "isotopically_pure_conductivity_W_per_m_K": 3.3, "conductivity_in_100_nm_grains_W_per_m_K": 2.8, "conductivity_by_axis_within_one_100_nm_grain_W_per_m_K": {"a": 1.9, "b": 1.6, "c": 4.5}, "frequency_below_which_heat_is_carried_in_100_nm_grains_cm-1": {"50%": 117, "90%": 494}, "percent_of_heat_by_the_lowest_three_branches_in_100_nm_grains": 44, "lattice_thermal_diffusivity_mm2_per_s": 1.3, "isochoric_heat_capacity_MJ_per_m3_K": 2.52, "heat_carriers": {"median_free_path_nm": 6.4, "median_speed_km_per_s": 3.0, "median_lifetime_ps": 2.4, "percent_of_heat_capacity_that_carries_half_the_heat": 1.7}, "heat_carriers_along_the_best_direction": {"median_speed_km_per_s": 2.5, "median_lifetime_ps": 1.8, "percent_of_heat_capacity_that_carries_half_the_heat": 2.0}, "heat_carriers_along_the_worst_direction": {"median_speed_km_per_s": 2.4, "median_lifetime_ps": 6.0, "percent_of_heat_capacity_that_carries_half_the_heat": 0.21}, "frequency_below_which_heat_is_carried_cm-1": {"50%": 76, "90%": 418}, "percent_of_heat_by_frequency_cm-1": {"0 to 100": 55, "100 to 200": 20, "200 to 300": 10, "300 to 400": 5, "400 to 500": 2, "500 to 600": 2, "600 to 700": 2, "over 700": 5}, "percent_of_heat_by_branch": {"1": 17, "2": 21, "3": 15, "4": 1, "5": 1, "6": 2, "7 to 60": 42}, "modes_that_carry_the_most_heat": [{"branch": 2, "at": "q = (0, 1/5, 0)", "equivalent_wavevectors": 2, "frequency_cm-1": 30, "speed_km_per_s": 4.0, "lifetime_ps": 39, "percent_of_heat": 4.1}, {"branch": 3, "at": "q = (1/5, 0, 0)", "equivalent_wavevectors": 2, "frequency_cm-1": 48, "speed_km_per_s": 6.8, "lifetime_ps": 11, "percent_of_heat": 3.3}, {"branch": 3, "at": "q = (1/5, 1/5, 0)", "equivalent_wavevectors": 4, "frequency_cm-1": 65, "speed_km_per_s": 6.2, "lifetime_ps": 6.1, "percent_of_heat": 2.7}, {"branch": 2, "at": "q = (0, 0, 1/7)", "equivalent_wavevectors": 2, "frequency_cm-1": 38, "speed_km_per_s": 3.9, "lifetime_ps": 20, "percent_of_heat": 2.5}, {"branch": 1, "at": "q = (1/5, 1/5, 0)", "equivalent_wavevectors": 4, "frequency_cm-1": 31, "speed_km_per_s": 2.9, "lifetime_ps": 23, "percent_of_heat": 2.2}, {"branch": 3, "at": "q = (0, 1/5, 0)", "equivalent_wavevectors": 2, "frequency_cm-1": 39, "speed_km_per_s": 5.2, "lifetime_ps": 11, "percent_of_heat": 1.9}, {"branch": 3, "at": "q = (1/5, 0, −1/7)", "equivalent_wavevectors": 2, "frequency_cm-1": 55, "speed_km_per_s": 5.7, "lifetime_ps": 6.3, "percent_of_heat": 1.7}, {"branch": 1, "at": "q = (0, 0, 1/7)", "equivalent_wavevectors": 2, "frequency_cm-1": 32, "speed_km_per_s": 3.4, "lifetime_ps": 18, "percent_of_heat": 1.7}], "heat_capacity_weighted_anharmonic_linewidth_percent_of_frequency": 3.1, "cubic_forces_at_classical_thermal_displacements_percent_of_harmonic": 14, "four_phonon_percent_of_heat_carrying_phonons_scattering": 19, "tunnelling_percent_of_conductivity": 18}, "structure": {"cell": {"a": 9.8, "b": 9.204, "c": 5.294, "beta": 111.73}, "sites": [["Zn", "4e", 0, 0.109, 0.25], ["Zn", "4e", 0, 0.7661, 0.25], ["Si", "8f", 0.1976, 0.4154, 0.2334], ["O", "8f", 0.1207, 0.2606, 0.1253], ["O", "8f", 0.1231, 0.0865, 0.644], ["O", "8f", 0.1448, 0.4735, 0.4737]], "relaxed_in": "r²SCAN", "starting_structure": "a calculated one from the Materials Project"}, "ground_state": {"method": "r²SCAN", "program": "dft", "energy_above_hull_meV_per_atom": 28, "magnetic_order": "none"}, "notes_on_the_results": {"notes": ["The direction of the lowest principal value lies along b.", "The conductivity would be 22% higher without four-phonon scattering, and 1% lower in the relaxation-time approximation.", "Our own correction for the longest sound waves, which phono3py's mesh samples poorly, gives 11% of the conductivity.", "Tunnelling isn't calculated again for the mean values without four-phonon scattering, with one isotope of each element and in grains, but is held at 0.57 W/(m K).", "By the fitted force constants, the lowest optical mode at Γ is 98 cm⁻¹, with 83% of its kinetic energy on Zn (67% on Zn1 and 16% on Zn2) and 14% on O; and the lowest mode of the waves that double the cell, at the zone-boundary point q = (1, 0, 0), is 49 cm⁻¹, with 62% of its kinetic energy on O (46% on O3), 21% on Zn (14% on Zn2) and 18% on Si.", "A separate calculation of its harmonic spectrum, by frozen waves, found no imaginary mode at its own wavevectors.", "The remaining notes are on the crystal's structure and ground state.", "The crystal's relaxation began in space group P2_1/c with 40 atoms in the primitive cell, and ended within 0.03 Å of the higher symmetry of space group C2/c."]}, "run_times": {"this_property": ["Drawing of randomly displaced supercells: 3 s on 4 vCPUs (AMD EPYC).", "r²SCAN single point, 68 runs: from 8 s (100 atoms, 4 k-points) to 32 s (100 atoms, 2×2×2 k-mesh) on 16 vCPUs (AMD EPYC), summing to 16 min.", "r²SCAN single point, 6 runs: from 20 s (60 atoms, 6 k-points) to 23 s (100 atoms, 2 k-points) on 4 vCPUs (AMD EPYC), summing to 2.1 min.", "r²SCAN DFPT permittivity and Born charges with their ground state (20 atoms, 45 k-points, further k-points of its own for the field's response): 18 s on 16 vCPUs (AMD EPYC).", "phono3py and FourPhonon, phonon Boltzmann transport with three-phonon scattering and randomly sampled four-phonon processes, after a fit of force constants to given forces (20 atoms, 350 three-phonon q-points): 5.4 min on 16 vCPUs (Intel Xeon).", "Together these used 6.0 vCPU-hours."]}}